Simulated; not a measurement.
{"formula": "AgCoO2", "space_group": "P6_3/mmc", "property": "point defect", "of": {"defect": "Ni on Co's site"}, "method": {"name": "r²SCAN supercell at one k-point, searched from several starting structures in PBEsol, relaxed in VASP, given its energies by single points in our DFT code, corrected for its size, and set against HSE06's band edges", "program": "VASP 6.6.1 for the supercells' structures, with our DFT code for their energies, our DFT code for the band edges and the permittivity, and pydefect 0.10.1 for the correction", "known_error": "Twenty-nine levels of Ti to Cu, nearly all in tetrahedral semiconductors, were 0.2 eV from measured ones on average, but both in gaps of over 3.5 eV were 0.8 too high; formation energies were 0.5 eV off for Schottky and Frenkel pairs, nearly all in halides, and a like calculation of neutral oxygen vacancies was 0.8 eV off. All those tests but the oxygen vacancies' had VASP's energies for the supercells, and not our DFT code's. The cells weren't relaxed again in our DFT code, which would usually change the energies only slightly. A capture's relaxation and emission peak are more sensitive to that."}, "notes": ["Charges from +1 to −3 were calculated, in a supercell of 144 atoms whose images lie 8.6 Å apart. There, at one mean-value k-point, away from Γ, VASP relaxed 25 defect structures with PBEsol, and then, with r²SCAN, the best at each charge that the defect held. A relaxation stops, often at its first step in the second functional, once it is predicted to gain under 4 meV more in the first or 8 meV in the second, and that gain is counted. One that runs out of steps may have up to 50 meV left. The size correction (after Kumagai and Oba) uses a static permittivity of 11.2 to 13.1 by axis.", "Where Ni has a partly filled d or f shell, its levels are less sure, since r²SCAN misplaces such a shell.", "Only the nearest neighbours are listed, so longer bonds may be left out. The host's Co may turn high-spin beside a defect, which wasn't sought, so lower states may have been missed. HSE06 may make the gap of a non-magnetic compound of Co far too wide, as it does pyrite's by over 1 eV, so levels may lie nearer one edge or both than is given. The edges' error also passes into the formation energies of charged states, and of those with a shallow or localised carrier.", "The remaining notes are on the crystal's structure and ground state.", "r²SCAN puts Cu's and Ag's filled d levels too high, so such a compound's gap is typically 0.8 to 1.5 eV too narrow, and can close."], "values": {"host_band_gap_eV": 2.76, "stable_charges": [1, 0, -1], "transition_levels": [{"charges": "+1/0", "above_valence_band_eV": 1.3, "below_conduction_band_eV": 1.46}, {"charges": "0/-1", "above_valence_band_eV": 1.78, "below_conduction_band_eV": 0.98}], "formation_energy_with_fermi_level_at_valence_band_top_eV": {"+1": -1.06, "0": 0.24, "-1": 2.01}, "formation_energy_with_fermi_level_in_mid_gap_eV": 0.24, "growth_for_these_energies": {"favours_the_defect": "most", "chemical_potentials_from_elements_at_0_K_eV": {"Ni": -1.24, "Co": -1.79}, "in_equilibrium_with": ["elemental Ag", "O₂ gas at 1000 K and 1 bar", "solid NiO from the Materials Project"]}, "unpaired_electrons": {"+1": 0, "0": 1, "-1": 2}, "capture_of_a_carrier": {"charge_before": 1, "captures": "electron", "zero_phonon_line_eV": 1.46, "relaxation_energy_eV": 0.21, "mean_phonon_energy_meV": 62, "huang_rhys_factor": null, "classical_barrier_to_nonradiative_capture_eV": null, "emission_peak_if_radiative_eV": 1.25, "emission_width_at_300_K_eV": 0.29}}, "structure": {"cell": {"a": 2.859, "c": 24.565}, "sites": [["Ag", "2a", 0, 0, 0], ["Ag", "2c", "1/3", "2/3", 0.25], ["Co", "4f", "1/3", "2/3", 0.625], ["O", "4e", 0, 0, 0.0861], ["O", "4f", "1/3", "2/3", 0.1639]], "relaxed_in": "r²SCAN", "starting_structure": "a calculated one from the Materials Project"}, "ground_state": {"method": "r²SCAN", "program": "our DFT code", "energy_above_hull_meV_per_atom": 0, "magnetic_order": "none"}, "notes_on_the_results": {"notes": ["Aligned by the mean electrostatic potential, HSE06's valence-band top lies 1.18 eV below r²SCAN's, and its conduction-band bottom 0.53 eV above r²SCAN's, whose gap is 1.04 eV with the supercell's settings. Unless it is said below, a deep level stays put while those edges move, so its depth changes by that edge's shift.", "The formation energies and levels are from single points in our DFT code with r²SCAN, at the same k-point, on the structures that VASP relaxed: the perfect cell's and the defect's at charges of +1, 0, −1 and −3. The elements' energies are our DFT code's too, as the chemical potentials are. The structures, the spins, the orbitals that decide which states count and the relaxation that follows a capture are VASP's. So are r²SCAN's own gap and band edges above.", "At a charge of −1, with two unpaired electrons and 78% of the atoms' spin on one Ni, it has 6 O at 1.99 Å, where Co had 6 O at 1.91 Å. At a charge of 0, with one unpaired electron and 74% of the atoms' spin on one Ni, it has 6 O at 1.92 to 2.01 Å, where Co had 6 O at 1.91 Å. At a charge of +1, it has 6 O at 1.91 Å, where Co had 6 O at 1.91 Å.", "At a charge of +1 the defect can capture an electron from the conduction-band bottom, which frees 1.46 eV. The atoms then move, by 1.0 amu^½ Å in mass-weighted distance, and give 0.21 eV to phonons, so the emission peaks at 1.25 eV. By the forces that set off that motion, the phonons' mean energy is 62 meV. That makes the band 0.27 eV wide at half its height in the cold, and 0.29 eV at 300 K. The classical barrier to capture and the Huang–Rhys factor are too sensitive to the small forces that were left on the initial structure to be given. Any error in HSE06's gap passes into these energies. Stiff modes rule the phonons' mean energy, so a Huang–Rhys factor made from it would be a lower bound. This isn't the light of a transition within Ni's own d or f shells, which wasn't calculated. In our tests in GaN, this method's emission peaks were 0.15 to 0.9 eV too low.", "O₂ is taken as no richer than at 1000 K and 1 bar, and all else is at 0 K. With the Fermi level less than 1.06 eV above the valence-band top, or near enough to the conduction-band bottom, its energy may be below zero, and if so it would form until it had pushed the Fermi level back.", "At one or more charges, the potentials at the distant atoms, on which the correction for the supercell's size is aligned, disagree among themselves. So that correction is unusually uncertain there, and the values that it's likeliest to spoil aren't given."]}, "run_times": {"this_property": ["Our DFT code, r²SCAN single point (16 atoms, 64 k-points): 5 s on 4 vCPUs (AMD EPYC).", "Our DFT code, HSE06 single point with band energies (16 atoms, 200 k-points, bands at 4 k-points): 2.2 min on 16 vCPUs (Intel Xeon).", "Our DFT code, r²SCAN single point with band energies (16 atoms, 200 k-points, bands at 4 k-points): 9 s on 4 vCPUs (AMD EPYC).", "Our DFT code, r²SCAN DFPT Γ-point phonons, permittivity and Born charges with their ground state (16 atoms, 242 k-points, further k-points of its own for the field's response): 3.3 min on 16 vCPUs (Intel Xeon).", "pydefect, finite-size charge corrections, 26 runs: 2 to 4 s each on 4 vCPUs, summing to 61 s.", "Our DFT code, r²SCAN single point, 5 runs (144 atoms, 1 k-point): from 3.2 min (spin-polarised) to 13 min (spin-polarised, charged cell) on 4 vCPUs (Intel Xeon), summing to 27 min.", "Its runs, timed or not, include those on the perfect crystal, and any on an element, but not those behind its hull of competing phases."]}}